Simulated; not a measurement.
{"formula": "USiAsO", "space_group": "Pmmn", "property": "electric field gradients and quadrupole couplings", "method": {"name": "r²SCAN", "program": "dft", "known_error": "In our tests on 74 crystals, none a known magnet or with a U, 83 quadrupole couplings lay typically 10% from the measured ones, but small ones can be far off, and in four salts with nearly degenerate d orbitals Fe's Mössbauer splittings were mostly 1.6 to 3 times too large."}, "notes": ["The gradients are for atoms at rest. Vzz is the tensor's principal value of largest size. A coupling is the size of eQVzz/h, for the isotope's tabulated quadrupole moment Q (Stone, IAEA, INDC(NDS)-0833, 2021).", "Spin–orbit coupling is left out, which can move the gradients at and beside U. In our tests it moved some heavy elements' by next to nothing, and Bi's in Bi₂Se₃ by over half.", "The gradients are those of the magnetic state, whose order, uneven filling of the orbitals or slight distortion can give a site a gradient or an asymmetry that the structure's symmetry forbids. Where it makes a site's atoms differ, the largest is given. An NQR line leaves out the hyperfine field of that order, which would split it.", "The remaining notes are on the crystal's structure and ground state.", "A partly filled 5f shell has several states in r²SCAN, and a calculation can end in one that is up to 0.1 eV per atom above the lowest, with another gap and another ranking of the magnetic orders. In our tests, r²SCAN's volumes for metals with moments on uranium ran from 4% too small to 7% too large. An order of the 5f electrons can distort a crystal far more here than it really does: in our tests it strained a cubic one by 3.5%.", "DFT can miss strong correlation in the 5f bands of uranium, so the real states at the Fermi level may be quite different.", "r²SCAN can give a metal moments that are too large, or that the real one lacks, and can choose the wrong order."], "caution": "Some of these results are doubtful; see the notes after them.", "structure": {"origin_choice": 2, "cell": {"a": 3.632, "b": 3.89, "c": 10.363}, "sites": [["U", "2a", 0.25, 0.25, 0.1322], ["Si", "2b", 0.25, 0.75, 0.4433], ["As", "2a", 0.25, 0.25, 0.7266], ["O", "2b", 0.25, 0.75, 0.0008]], "relaxed_in": "r²SCAN", "starting_structure": "a calculated one from the Open Quantum Materials Database"}, "values": {"sites": {"U": {"Vzz_1e21_V_per_m2": null}, "Si": {"Vzz_1e21_V_per_m2": -1.1, "asymmetry": 0.69}, "As": {"Vzz_1e21_V_per_m2": -7.19, "asymmetry": 0.35, "Vzz_axis": "along b", "isotope": "75As", "quadrupole_coupling_size_MHz": 54.0, "highest_NQR_line_MHz": 27.6}, "O": {"Vzz_1e21_V_per_m2": 0.64, "asymmetry": 0.99, "isotope": "17O", "quadrupole_coupling_size_MHz": 0.399, "highest_NQR_line_MHz": 0.106}}}, "ground_state": {"method": "r²SCAN", "program": "dft", "energy_above_hull_meV_per_atom": 300, "magnetic_order": "antiferromagnetic"}, "notes_on_the_results": {"notes": ["In 10²¹ V/m², Vzz comes out as +16.6 (asymmetry 0.43) at U. That isn't given as a value, since the f shell may be partly filled, and this calculation can't be relied on for which of its orbitals are filled.", "By Löwdin's projections, As's p orbital along the axis of Vzz holds 1.30 electrons, and the two across it 1.17 each on average. These counts move charge from anions to cations, so they compare only between sites with like neighbours, and to about 0.03 electron. In our tests an imbalance of under 0.2 electron followed the gradient poorly.", "At Si and O, a coarser mesh of k-points may change the gradient by up to a quarter, or by 0.04 × 10²¹ V/m² where it is small.", "Where the asymmetry is near 1, Vzz's sign and axis say little.", "The remaining notes are on the crystal's structure and ground state.", "The crystal's relaxation began in space group P4/nmm with 8 atoms in the primitive cell, and didn't keep that symmetry.", "The ground state's moments on uranium are the spins alone, without the orbital moments that spin–orbit coupling brings. The real moments on uranium, and their order, may be quite different, and in many such metals they vanish.", "Against the structure on which the magnetic orders were first compared, the lowest one's relaxation strains the crystal by up to 4.3% and shifts atoms by up to 0.58 Å."]}, "run_times": {"this_property": ["r²SCAN single point with electric field gradients, 2 runs (16 atoms, spin-polarised): 4.5 min (320 k-points) and 8.7 min (630 k-points) on 16 vCPUs (AMD EPYC).", "r²SCAN single point (16 atoms, 300 k-points, spin-polarised): 4.2 min on 16 vCPUs (AMD EPYC).", "Together these used 4.6 vCPU-hours."]}}